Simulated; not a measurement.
{"formula": "MnAt2O6", "space_group": "P2_1", "property": "magnetic ground state among collinear orders", "method": {"name": "r²SCAN+U (U = 1.7 eV on Mn)", "program": "dft", "known_error": "On oxides and halides with a U in our tests, it told rightly whether a magnet has a net moment or is an antiferromagnet in 158 of 184, missed measured ordered moments by 0.3 μB on average, and gave an order to 10 of 11 that really have none."}, "notes": ["The moments are spins alone, and a site's is that within a sphere whose radius is about 0.4 of its atom's shortest bond.", "The values with spin–orbit coupling rest on a further run, with no atom moved and the spins started along c. All the others leave it out.", "Nearly all the compounds of At from which the hull is built are copies of like elements' compounds, so a missing competing phase is likelier than usual.", "Spin–orbit coupling, left out unless a result names it, is strong in At. In our r²SCAN tests it raised four astatides' formation energies by 0.2 eV per At atom, lowered KAtF₄'s by as much, and narrowed the astatides' gaps by up to 0.9 eV.", "In our tests on oxides, the gap in r²SCAN with a U missed measured ones by 0.5 eV on average, and was about as often too wide as too narrow.", "With spin–orbit coupling a gap in r²SCAN+U is usually too narrow, so it needn't be nearer the real one than the gap without."], "caution": "Some of these results are doubtful; see the notes after them.", "structure": {"cell": {"a": 5.628, "b": 4.839, "c": 9.661, "beta": 90.31}, "sites": [["Mn", "2a", 0.2364, 0, 0.2445], ["At", "2a", 0.2602, 0.5258, 0.5674], ["At", "2a", 0.263, 0.0349, 0.9004], ["O", "2a", 0.0298, 0.2397, 0.3916], ["O", "2a", 0.099, 0.2739, 0.7641], ["O", "2a", 0.1266, 0.2138, 0.0637], ["O", "2a", 0.367, 0.7776, 0.4187], ["O", "2a", 0.4454, 0.7593, 0.095], ["O", "2a", 0.4467, 0.7323, 0.707]], "relaxed_in": "r²SCAN+U (U = 1.7 eV on Mn)", "starting_structure": "a guess, made by putting other elements into another crystal's structure, with its cell estimated from like compounds, by learned potentials and a fit to DFT's volumes"}, "values": {"magnetic_order": "antiferromagnetic", "kind_of_order_is_decided_in_this_method": true, "net_moment_μB_per_formula_unit": 0.0, "site_moments_μB": {"Mn": [4.17, -4.17]}, "with_spin_orbit": {"sizes_of_spin_moments_μB": {"Mn": 4.14}}, "without_it_on_the_same_k_points": {"sizes_of_spin_moments_μB": {"Mn": 4.17}}, "list_of_orders": [{"order": "the ground state's order (spins opposed in none of the Mn–Mn pairs at 4.84 Å, none at 5.63 Å, all at 5.93 Å and all at 6.12 Å)", "energy_meV_per_magnetic_atom": -5.1}, {"order": "spins opposed in all of the Mn–Mn pairs at 4.84 Å, none at 5.63 Å, half at 5.93 Å and half at 6.12 Å", "energy_meV_per_magnetic_atom": -4.5}, {"order": "spins opposed in none of the Mn–Mn pairs at 4.84 Å, all at 5.63 Å, all at 5.93 Å and none at 6.12 Å", "energy_meV_per_magnetic_atom": -4.5}, {"order": "spins opposed in all of the Mn–Mn pairs at 4.84 Å, all at 5.63 Å, half at 5.93 Å and half at 6.12 Å", "energy_meV_per_magnetic_atom": -4.5}, {"order": "parallel spins", "energy_meV_per_magnetic_atom": 0}]}, "ground_state": {"method": "r²SCAN+U", "program": "dft", "energy_above_hull_meV_per_atom": 31}, "notes_on_the_results": {"notes": ["By their coarse meshes of k-points, the list's energies can be several meV off.", "Spins are parallel out to 5.63 Å, and opposed in all of the Mn–Mn pairs at 5.93 Å and in all at 6.09 Å. The spins form alternating (001) layers, 4.7 to 4.9 Å apart.", "This is the lowest state found from ten collinear starts. The list's distances and energies, per Mn, are from rougher runs with fewer k-points, on the structure relaxed from parallel spins. With the full k-points, and relaxed only where that promised a gain, this state lies 4.6 meV per Mn below parallel spins. Relaxing this order promised next to no gain, so its structure is the one to which the parallel start relaxed. The list leaves out further states, from −4.4 up."]}}